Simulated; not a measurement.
{"property": "XPS core-level shifts at a defect", "host": "zinc-blende CdTe", "formula": "CdTe", "space_group": "F-43m", "defect": "Ag on a site of Cd next to As on a site of Te", "symbol": "Ag_Cd–As_Te(+2)", "charge": 2, "series": ["Core-level shifts of Ag in zinc-blende CdTe", "Core-level shifts of As in zinc-blende CdTe", "Core-level shifts of the host's atoms around a guest on a site of Cd next to As on a site of Te in zinc-blende CdTe"], "method": "Every value is calculated by DFT, and not measured, in the plane-wave PAW program VASP 6.6.1. The cell has 216 sites, on a lattice from r²SCAN in our DFT code, with one mean-value k-point, a cutoff of 320 eV and the PAW files Ag, As_GW, Cd and Te_GW. The start is the lowest state of this charge in an earlier search of many sites, shapes and spins, in r²SCAN and HSE06. Its relaxation is in the meta-GGA r²SCAN, as a closed shell. That state's bonds, charges and core levels are used to choose at most three atoms, within 5.5 Å of the defect. On that structure, r²SCAN, the screened hybrid HSE06 and the GGA PBEsol give each one's binding energy as the difference of two total energies (ΔSCF), without and with a whole core hole. Its electron leaves the cell, the valence electrons relax, and the atoms and the other core electrons are held. The hole has no spin, and there is no spin–orbit coupling. Such an energy holds a constant of the PAW file, so only its shift is given, from a reference in the same supercell. Our own code aligns each cell with the perfect one by its far atoms' core levels, and takes out the potential of a charged defect's images, as Kumagai and Oba's point charges (Phys. Rev. B 89, 195205) in the crystal's calculated static permittivity. Bader charges are from critic2, with the smooth valence density summed in the whole density's basins, so they can differ from all-electron ones. The warm-ups start from neutral atoms' density, which in a charged cell draws a harmless warning from VASP's mixer (BRMIX).", "definitions": "A positive shift is to a higher binding energy. It's that between two peaks of one sample, with one Fermi level, in the limit of few defects. A defect that moves the Fermi level also moves all the peaks together, which isn't counted. A charged defect's own potential is counted, with no screening by free carriers or by a nearby defect of the other sign. The initial-state part is from the Kohn–Sham core level in the ground state, and the screening part is the rest, which is negative where the electrons screen the hole better than at the reference. The final state is the one that an SCF with a closed shell reached, and there are no satellites, widths or intensities. Few atoms lie beside a dilute defect, so a shift doesn't show that its peak could be seen. A small v is a vacancy.", "lab_check": "This method missed its lab check, whose mark was a mean miss of 25%. On 36 shifts of a host's atom with one or two known bonds changed, r²SCAN's mean miss was 0.63 eV, or 56% of the measured shifts' mean size (59% in HSE06 and 52% in PBEsol). Of the 34 that were measured at 0.3 eV or more, it gave 33 the right sign and 1 almost no shift, but it gave the smaller shift of Si–H in silicon the wrong sign. All are lines of O, C, Si, Ge or As, so no metal's line was checked, and none was measured at a lone defect in a bulk crystal. They are of the same bond at a surface, at an interface or in a film, where its strain, screening and charge differ. Our shift was too large in 13 of the 14 where our defect was charged (mostly O–H), and too small in 15 of the 22 where it was neutral. On 6 shifts between two forms of a guest, mostly in heavily doped or implanted samples, r²SCAN's mean miss was 2.55 eV (89%), with every sign right. Most of that miss is from two shifts in SiO₂ between forms of opposite charge, which it made about 2.5 times too large.", "known_error": "In our tests in r²SCAN, a cell about twice as large moved 35 shifts at 16 charged defects by a mean 0.02 eV (1.5% of their mean size) and at most 0.08, and 12 shifts at 6 neutral ones by a mean 0.04 eV (6%) and at most 0.15, at a deep defect in silicon. A cutoff of 600 eV with harder PAW files for the light elements moved 20 shifts by a mean 0.01 eV (0.7%). Like atoms' core levels in the perfect cells differ by up to 0.04 eV, and mostly by under 0.01, so a shift of under 0.1 eV means little. Searching 61 defects again, with three times the random moves, found a lower state at 7 of their 183 stable charges (4%).", "notes": ["This PAW file for As freezes the shallow 3d shell that holds the hole, which can put its shifts off, above all beside O or F. "], "lines": [{"line": "Ag 3d", "atom": "Ag1", "which": "the defect's own Ag", "neighbours_in_r²SCAN": "1 As at 2.43 Å and 1 Te at 2.59 Å", "Bader_charge_in_r²SCAN_e": 0.01, "against": "the line of Ag_Cd(-1) in the same crystal", "shift_eV": {"r²SCAN": 1.39, "HSE06": 1.4, "PBEsol": 1.19}, "agreement_between_methods": "The three methods agree on the sign. They span 0.21 eV, or 16% of their mean size.", "parts_in_r²SCAN_eV": {"initial_state": 1.31, "screening": 0.08}, "alignment_and_images_included_in_r²SCAN_eV": 0.54, "reference_sites_in_r²SCAN": [{"neighbours": "4 Te at 2.79 Å", "Bader_charge_e": 0.14}]}, {"line": "As 3d", "atom": "As2", "which": "the defect's own As", "neighbours_in_r²SCAN": "1 Ag at 2.43 Å and 2 Te at 2.69 Å", "Bader_charge_in_r²SCAN_e": -0.03, "against": "the line of As_Te(-1) in the same crystal", "shift_eV": {"r²SCAN": 2.25, "HSE06": 2.36, "PBEsol": 1.97}, "agreement_between_methods": "The three methods agree on the sign. They span 0.39 eV, or 18% of their mean size.", "parts_in_r²SCAN_eV": {"initial_state": 2.19, "screening": 0.06}, "alignment_and_images_included_in_r²SCAN_eV": 0.56, "reference_sites_in_r²SCAN": [{"neighbours": "4 Cd at 2.59 Å", "Bader_charge_e": -0.69}]}, {"line": "Te 3d", "atom": "Te5", "which": "the Te whose bonds the defect changes most, or one of several such, which is on or near a site of its own, 2.7 Å from the nearest part of the defect", "neighbours_in_r²SCAN": "1 As at 2.69 Å and 3 Cd at 2.86 to 2.95 Å", "Bader_charge_in_r²SCAN_e": -0.38, "against": "the line of Te in the perfect crystal", "shift_eV": {"r²SCAN": 0.92, "HSE06": 0.94, "PBEsol": 0.83}, "agreement_between_methods": "The three methods agree on the sign. They span 0.11 eV, or 12% of their mean size.", "parts_in_r²SCAN_eV": {"initial_state": 1.02, "screening": -0.1}, "alignment_and_images_included_in_r²SCAN_eV": 0.35, "reference_sites_in_r²SCAN": [{"neighbours": "4 Cd at 2.84 Å", "Bader_charge_e": -0.6}]}], "structure_in_r²SCAN": {"shape": "One Ag lies between the sites, with 1 As at 2.43 Å and 1 Te at 2.59 Å. One As lies between the sites, with 1 Ag at 2.43 Å and 2 Te at 2.69 Å. A 4-fold site of Te is empty, 2.87 Å from the Ag and 2.58 Å from the As. A 4-fold site of Cd is empty, 1.03 Å from the Ag and 1.50 Å from the As. The two empty sites are 2.84 Å apart. Those two atoms are 2.43 Å apart.", "largest_force_eV_per_Å": 0.02, "triplet_above_the_closed_shell_at_this_structure_and_k_point_eV": 1.42, "nearest_and_most_shifted_atoms": {"columns": "atom, x, y and z (Å from the defect's middle), Bader charge (e), and initial-state shift (eV; Ag 3d, As 3d, Cd 3d and Te 3d) from its own site in the perfect crystal, or for one of the defect's own atoms from its reference", "rows": ["Ag1 0.891 0.883 0.465 +0.01 +1.31", "As2 -0.366 -0.368 -1.189 -0.03 +2.19", "Te3 2.537 2.535 1.586 -0.50 +0.15", "Te4 -1.064 2.008 -2.236 -0.39 +1.01", "Te5 2.011 -1.067 -2.234 -0.38 +1.02", "Cd6 -3.035 -3.038 -0.929 +0.58 +0.82", "Cd7 -3.085 0.952 3.242 +0.57 +0.84", "Cd8 0.953 -3.093 3.247 +0.57 +0.85", "Cd9 0.543 -2.819 -3.949 +0.59 +0.43", "Cd10 -2.818 0.539 -3.951 +0.59 +0.43", "Cd11 4.020 0.580 2.955 +0.60 +0.36", "Cd12 0.583 4.018 2.957 +0.60 +0.36", "Te13 -1.020 -4.435 -2.186 -0.57 +0.56", "Te14 -4.432 -1.023 -2.187 -0.57 +0.56", "Cd15 3.933 3.929 -0.439 +0.60 +0.32", "Te16 -1.116 -1.119 -5.464 -0.58 +0.40", "Cd17 3.741 -2.614 -0.450 +0.61 +0.57", "Te18 -4.381 2.185 1.140 -0.58 +0.59", "Te19 2.188 -4.385 1.142 -0.58 +0.59"]}, "references": {"Ag_Cd(-1)": "One Ag lies on a 4-fold site of Cd, with 4 Te at 2.79 Å.", "As_Te(-1)": "One As lies on a 4-fold site of Te, with 4 Cd at 2.59 Å."}, "primitive_cell_Å": ["3.2787 -3.2787 0.0000", "-3.2787 0.0000 -3.2787", "3.2787 3.2787 0.0000"], "supercell_matrix": [[-3, -6, -3], [-3, 0, 3], [-3, 0, -3]], "nearest_image_Å": 19.7}, "run_times": ["r²SCAN relaxation in VASP, with core levels and a triplet's single point, 3 runs (216 atoms): 1,800 to 6,650 s each on 16 vCPUs (AMD EPYC).", "r²SCAN relaxation of the perfect cell in VASP, with core levels (216 atoms): 1,719 s on 16 vCPUs (AMD EPYC).", "r²SCAN single point in VASP, and its Bader charges in critic2, 4 runs (216 atoms): 863 to 2,111 s each on 16 vCPUs (AMD EPYC, Intel Xeon).", "r²SCAN single points without a core hole and with each, in VASP, from a semilocal warm-up, 4 runs (216 atoms): 2,714 to 8,764 s each on 16 vCPUs (AMD EPYC, Intel Xeon).", "HSE06 single point without a core hole, in VASP, from a semilocal warm-up, 4 runs (216 atoms): 4,945 to 8,337 s each on 16 vCPUs (AMD EPYC, Intel Xeon).", "HSE06 single point with a core hole, in VASP, from a semilocal warm-up, 6 runs (216 atoms): 4,794 to 7,832 s each on 16 vCPUs (AMD EPYC, Intel Xeon).", "PBEsol single points without a core hole and with each, in VASP, from a semilocal warm-up, 4 runs (216 atoms): 1,203 to 2,396 s each on 16 vCPUs (AMD EPYC, Intel Xeon).", "PBEsol single point without a core hole, in VASP, from a semilocal warm-up (216 atoms): 646 s on 16 vCPUs (Intel Xeon)."]}